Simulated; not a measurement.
{"formula": "Na3BiSiO4(CO3)", "space_group": "P2_1/m", "property": "orbital make-up of the electronic states", "method": {"name": "r²SCAN, with Löwdin's projections of the states", "program": "our DFT code", "known_error": "In our tests on 61 crystals, our DFT code and VASP agreed within 0.05 eV on a centre and 1 point on a share nine times in ten, but another choice of orbitals often changes a share by 10 to 60% of itself, and typically moves a centre by 0.1 eV, or by 0.3 for an early metal's d and 0.7 for a metal's p."}, "notes": ["Our DFT code projects the states on free atoms' orbitals, made orthogonal by Löwdin's method, and our own script averages over energy, so counts and shares are approximate.", "A shell's centre is the mean energy of the middle 80% of its filled states, over all its element's atoms, and its marks are the means around their 10% and 90% points. Its count includes its share of the bonds, so a formally empty shell has one too.", "What a shell has below the lowest energy that is counted, as in the 2s bands of N, O and F, is left out, so its count can be short.", "Energies are from the valence-band top, and states are counted down to −12 eV, or −17 for Bi 6s. A shell may have gaps between its marks, so its centre is a mean and needn't be a level. Weight in a distant band can pull a mark far out, and the centre too.", "The shares of the highest filled and the lowest empty state are means over any states that are degenerate with them. Those within 0.3 eV can differ, since a flatter band nearby can outweigh that state.", "The rest of the states lies in shells that aren't named, such as most elements' outer s, or in no orbital, as between the atoms. Most metals' empty p shells aren't projected on, so their neighbours' counts and shares take in part of that weight.", "These states are calculated without spin–orbit coupling, which would split Bi 6p.", "The remaining notes are on the crystal's structure and ground state.", "With spin–orbit coupling a gap in r²SCAN is usually too narrow, so it needn't be nearer the real one than the gap without."], "values": {"filled_shells": {"Bi 6s": {"electrons_per_atom": 1.8, "centre_eV": -8.27, "lower_mark_eV": -10.3, "upper_mark_eV": -0.5}, "Bi 6p": {"electrons_per_atom": 1.3, "centre_eV": -4.35, "lower_mark_eV": -6.6, "upper_mark_eV": -2.1}, "Si 3p": {"electrons_per_atom": 0.9, "centre_eV": -4.41, "lower_mark_eV": -5.6, "upper_mark_eV": -2.7}, "C 2p": {"electrons_per_atom": 1.4, "centre_eV": -6.57, "lower_mark_eV": -7.0, "upper_mark_eV": -6.2}, "O 2p": {"electrons_per_atom": 5.0, "centre_eV": -3.26, "lower_mark_eV": -6.9, "upper_mark_eV": -1.2}}, "shares_within_0.3_eV_of_the_valence_band_top_percent": {"O 2p": 78, "Bi 6s": 16, "Bi 6p": 2, "the rest": 3}, "shares_within_0.3_eV_of_the_conduction_band_bottom_percent": {"Bi 6p": 62, "O 2p": 16, "Si 3p": 2, "Bi 6s": 1, "the rest": 18}, "shares_of_the_highest_filled_state_percent": {"O 2p": 78, "Bi 6s": 18, "Bi 6p": 2, "the rest": 2}, "shares_of_the_lowest_empty_state_percent": {"Bi 6p": 60, "O 2p": 13, "Si 3p": 4, "Bi 6s": 1, "the rest": 21}}, "structure": {"cell": {"a": 5.114, "b": 7.078, "c": 9.404, "beta": 91.65}, "sites": [["Na", "2e", 0.2231, 0.25, 0.4133], ["Na", "4f", 0.2452, 0.507, 0.7481], ["Bi", "2e", 0.764, 0.25, 0.8703], ["Si", "2e", 0.2899, 0.25, 0.1001], ["C", "2e", 0.7308, 0.25, 0.5537], ["O", "2e", 0.1825, 0.25, 0.9314], ["O", "2e", 0.5115, 0.25, 0.618], ["O", "2e", 0.6099, 0.25, 0.0956], ["O", "2e", 0.7334, 0.25, 0.4174], ["O", "2e", 0.9505, 0.25, 0.6261], ["O", "4f", 0.1924, 0.0665, 0.1882]], "relaxed_in": "r²SCAN", "starting_structure": "a calculated one from the Materials Project"}, "ground_state": {"method": "r²SCAN", "program": "our DFT code", "energy_above_hull_meV_per_atom": 13, "magnetic_order": "none"}, "notes_on_the_results": {"notes": ["The remaining notes are on the crystal's structure and ground state.", "Without spin–orbit coupling, a wide gap in r²SCAN of an oxide of Bi is typically within about 10% of the measured edge of absorption."]}, "run_times": {"this_property": ["Our DFT code, r²SCAN single point with density of states (26 atoms, 60 k-points, 528-point k-mesh for the density of states): 66 s on 16 vCPUs (Intel Xeon)."]}}